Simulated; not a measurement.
{"formula": "LiIn2GaF6", "space_group": "Fm-3m", "property": "band gap", "method": {"name": "HSE06, without phonons or spin–orbit coupling, but for the values that name the coupling", "program": "dft", "known_error": "In our tests on 31 oxides and halides of Zn, Cd, Ga, In, Ge, Sn or Sb, HSE06's gap was nearly always narrower than the measured one, by 0.55 eV on average."}, "structure": {"cell": {"a": 8.187}, "sites": [["Li", "4a", 0, 0, 0], ["In", "8c", 0.25, 0.25, 0.25], ["Ga", "4b", 0.5, 0.5, 0.5], ["F", "24e", 0.266, 0, 0]], "relaxed_in": "r²SCAN", "starting_structure": "a calculated one from the Alexandria database"}, "values": {"band_gap_eV": 3.8, "gap_type": "direct", "valence_top_at": "X", "conduction_bottom_at": "X", "least_direct_gap_eV": 3.8, "band_gap_with_spin_orbit_eV": 3.78}, "ground_state": {"method": "r²SCAN", "program": "dft", "energy_above_hull_meV_per_atom": 64, "band_gap_eV": 3.22, "magnetic_order": "none"}, "notes_on_the_results": {"notes": ["The gap with spin–orbit coupling is HSE06's, less the 0.02 eV that the coupling takes from the gap in r²SCAN on this structure."]}, "run_times": {"this_property": ["HSE06 single point (10 atoms, 4×4×4 k-mesh): 9 s on 16 vCPUs (Intel Xeon).", "r²SCAN+SOC single point with band energies (10 atoms, 4×4×4 k-mesh, with a search for the band edges over many further k-points): 8 s on 16 vCPUs (Intel Xeon).", "Together these used 4.5 vCPU-minutes.", "Of these, the runs added for a study of the band edges with spin–orbit coupling (methods run: r²SCAN+SOC) used 2.1 vCPU-minutes.", "A calculation may also rest on runs that weren't added for it."]}}